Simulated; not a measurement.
{"formula": "RbNaZrCl6", "space_group": "P-31c", "property": "Bader charges", "method": {"name": "r²SCAN+rVV10, with Bader's analysis of the density", "program": "our DFT code", "known_error": "In our tests on over 100 crystals, our DFT code's and VASP's mean charges of an element differed by 0.01 e in the median, and by about 0.3 e at most, in perchlorates, where our DFT code's match a calculation with all the electrons."}, "notes": ["A Bader charge is not an oxidation state: in a salt it's usually smaller, and in an alloy it also counts how the atoms share the space.", "Our own script averages the atoms' charges, and gives any maximum of the density on a bond between two like atoms of a non-metal or metalloid to those atoms.", "The remaining notes are on the crystal's structure and ground state.", "The gap of a halide in r²SCAN+rVV10 is typically 25 to 35% too narrow, by our tests."], "values": {"mean_charges_e": {"Rb": 0.89, "Na": 0.88, "Zr": 2.47, "Cl": -0.71}, "mean_basin_volumes_Å3": {"Rb": 29.0, "Na": 9.0, "Zr": 11.7, "Cl": 35.7}}, "structure": {"cell": {"a": 6.917, "c": 13.5}, "sites": [["Rb", "2b", 0, 0, 0], ["Na", "2c", "1/3", "2/3", 0.25], ["Zr", "2d", "2/3", "1/3", 0.25], ["Cl", "12i", 0.0305, 0.3887, 0.643]], "relaxed_in": "r²SCAN+rVV10", "starting_structure": "a calculated one from the Alexandria database"}, "ground_state": {"method": "r²SCAN+rVV10", "program": "our DFT code", "energy_above_hull_meV_per_atom": 34, "magnetic_order": "none"}, "notes_on_the_results": {"notes": ["The basins leave out 6% of the cell, where the density is under 0.001 electrons per bohr³."]}, "run_times": {"this_property": ["Our DFT code, r²SCAN+rVV10 single point with Bader charges (18 atoms, 75 k-points): 44 s on 4 vCPUs (Intel Xeon)."]}}